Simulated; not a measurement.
{"formula": "Y2Si2O7", "space_group": "P2_1/m", "property": "point defect", "of": {"defect": "Mg on Y's site"}, "method": {"name": "DD-RSH-CAM supercell at one k-point, with the atoms held where r²SCAN left them after a search in PBEsol, and corrected for its size", "program": "VASP 6.6.1, with our DFT code for the band gap and the permittivities, and pydefect 0.10.1 for the correction", "known_error": "Four deep acceptors' levels were 0.4 to 1.2 eV deeper than measured."}, "notes": ["Charges from +1 to −1 were calculated, in a supercell of 66 atoms whose images lie 9.5 Å apart. There, at one mean-value k-point, away from Γ, VASP relaxed nine defect structures with PBEsol, and then, with r²SCAN, the best at each charge that the defect held. A relaxation stops, often at its first step in the second functional, once it is predicted to gain under 4 meV more in the first or 8 meV in the second, and that gain is counted. One that runs out of steps may have up to 50 meV left. The size correction (after Kumagai and Oba) uses a static permittivity of 8.8 to 10.1 by axis.", "Only the nearest neighbours are listed, so longer bonds may be left out.", "In our tests on nine oxides of Zn, Cd or main-group metals, DD-RSH-CAM's gap was always wider than the measured one, by 0.7 eV on average. So this gap may be too wide, and levels may lie nearer one edge or both than is given.", "The remaining notes are on the crystal's structure and ground state.", "A real form can lie above another if it is made at high pressure or temperature. DFT can also misrank two forms, as r²SCAN puts rutile above anatase, and hcp Co above bcc.", "The gap in r²SCAN is typically 20 to 30% too narrow, by our tests."], "caution": "Some of these results are doubtful; see the notes after them.", "structure": {"cell": {"a": 5.039, "b": 8.074, "c": 7.342, "beta": 108.82}, "sites": [["Y", "4f", 0.2296, 0.0079, 0.2521], ["Si", "2e", 0.1532, 0.25, 0.5732], ["Si", "2e", 0.7131, 0.25, 0.1326], ["O", "2e", 0.4279, 0.25, 0.1856], ["O", "2e", 0.9288, 0.25, 0.6872], ["O", "2e", 0.9897, 0.25, 0.3354], ["O", "4f", 0.2173, 0.5847, 0.9663], ["O", "4f", 0.3305, 0.0805, 0.5934]], "relaxed_in": "r²SCAN", "starting_structure": "a calculated one from the Materials Project"}, "values": {"host_band_gap_eV": 9.06, "stable_charges": [0, -1], "further_charges_may_be_stable": true, "transition_levels": [{"charges": "0/-1", "above_valence_band_eV": 2.61, "below_conduction_band_eV": 6.45}]}, "ground_state": {"method": "r²SCAN", "program": "our DFT code", "energy_above_hull_meV_per_atom": 6, "magnetic_order": "none"}, "notes_on_the_results": {"notes": ["VASP then ran DD-RSH-CAM on three of the defect's structures and on the perfect cell, with the atoms held. Those are the states that were stable in r²SCAN or might become so, and the hybrid hasn't tested any other charge. The valence-band top is the perfect cell's highest level, moved by r²SCAN's step from its k-point to the true top, and the gap of 9.1 eV is DD-RSH-CAM's by our DFT code. DD-RSH-CAM's share of exact exchange falls from 100% at short range to 32% at long range, which is the inverse of the crystal's electronic permittivity, and is half way between at 0.3 Å.", "As the Fermi level rises through the gap, the defect's charge goes from 0 to −1. (0/−1) lies 2.61 eV above the valence-band top and 6.45 eV below the conduction-band bottom. No positive state was found to be stable in the gap (but no starting structure put a second hole into the first one's distortion).", "Counting from the valence-band top, the study from r²SCAN's energies, in HSE06's gap of 7.1 eV, has (0/−1) at 1.84 eV. That puts (0/−1) 5.23 eV below HSE06's conduction-band bottom. That study's energy at a charge of 0 isn't plain r²SCAN's, whose self-interaction tends to spread a carrier. The trapped hole's energy is taken from its orbital, as calculated in the same structure without that carrier.", "At a charge of −1, it has 5 O at 1.99 to 2.44 Å, where Y had 7 O at 2.21 to 2.48 Å (of which 2 O are now 2.73 to 2.80 Å away), and lies 0.3 Å off the site. At a charge of 0, with one unpaired electron and 80% of the atoms' spin on one O, it has 5 O at 1.98 to 2.50 Å, where Y had 7 O at 2.21 to 2.48 Å (of which 2 O are now 2.90 to 2.93 Å away), and lies 0.4 Å off the site.", "At a charge of 0, DD-RSH-CAM leaves a force of 1.5 eV/Å, net of any in the perfect cell, on an atom, so that state might gain up to some tenths of an eV by relaxing. With self-interaction taken out, the study in r²SCAN traps a hole 1.84 eV from the valence-band top, at a charge of 0. Methods can differ by half an eV or more on such a carrier, even on one structure.", "The remaining notes are on the crystal's structure and ground state.", "The crystal lies 6 meV per atom above another structure of this formula, a measured one (COD 2013549) in space group C2/m."]}, "run_times": {"this_property": ["Our DFT code, r²SCAN DFPT permittivity and Born charges with their ground state (22 atoms, 36 k-points, further k-points of its own for the field's response): 42 s on 4 vCPUs (Intel Xeon 6975P-C).", "Our DFT code, RPA@r²SCAN dielectric matrix at one q-point with its ground state (22 atoms, 3 k-points, 1,179 empty bands, 150 eV screening cutoff): 16 s on 16 vCPUs (AMD EPYC).", "Our DFT code, DD-RSH-CAM single point (22 atoms, 24 k-points): 67 s on 16 vCPUs (Intel Xeon).", "Our DFT code, DD-RSH-CAM's screened stand-in single point with band energies (22 atoms, 24 k-points, bands at 1 k-point): 49 s on 16 vCPUs (AMD EPYC).", "Our DFT code, r²SCAN single point (22 atoms, 36 k-points): 6 s on 4 vCPUs (AMD EPYC 9R45).", "Our DFT code, HSE06 single point with band energies (22 atoms, 24 k-points, bands at 1 k-point): 43 s on 16 vCPUs (AMD EPYC).", "Our DFT code, r²SCAN single point with band energies (22 atoms, 72 k-points, bands at 4 k-points): 31 s on 4 vCPUs (Intel Xeon Platinum 8259CL).", "Our DFT code, r²SCAN DFPT Γ-point phonons, permittivity and Born charges with their ground state (22 atoms, 36 k-points, further k-points of its own for the field's response): 3.3 min on 4 vCPUs (Intel Xeon Platinum 8259CL).", "pydefect, finite-size charge corrections, 19 runs: 2 to 4 s each on 4 vCPUs (AMD EPYC), summing to 59 s.", "Its runs, timed or not, include those on the perfect crystal, and the semilocal search for the defect's structures."]}}